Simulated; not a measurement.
{"formula": "Nd3RuO7", "space_group": "Amm2", "property": "altermagnetism and spin splitting", "method": {"name": "r²SCAN", "program": "our DFT code", "known_error": "Its classing of a given order agreed with a second analysis for all 137 antiferromagnets in our tests, so it is as sure as the calculated order and structure."}, "notes": ["These values belong to the calculated collinear order, which may well not be the real one, and another order would have others.", "The class leaves out the moments of the 4f electrons that are held in the core, and so holds only while those have no order of their own.", "The remaining notes are on the crystal's structure and ground state.", "Nd is calculated as trivalent, with its 4f electrons held in the core, so their moment and levels are left out. Its PAW file is pslibrary's, regenerated with an added f projector that was set by agreement with VASP.", "r²SCAN can choose the wrong magnetic order, or give one to a crystal that really has none."], "caution": "The crystal's structure or ground state is in some doubt; see the notes after the results.", "structure": {"cell": {"a": 7.514, "b": 10.922, "c": 7.504}, "sites": [["Nd", "4c", 0.2475, 0, 0], ["Nd", "4d", 0, 0.2184, 0.3386], ["Nd", "4e", 0.5, 0.2252, 0.7234], ["Ru", "4c", 0.2515, 0, 0.5347], ["O", "2a", 0, 0, 0.4583], ["O", "2b", 0.5, 0, 0.6216], ["O", "4d", 0, 0.1331, 0.0582], ["O", "4e", 0.5, 0.1308, 0.0027], ["O", "8f", 0.2111, 0.1248, 0.7229], ["O", "8f", 0.2934, 0.127, 0.3628]], "relaxed_in": "r²SCAN", "starting_structure": "a calculated one from the Materials Project"}, "values": {"is_altermagnet_without_4f_moments": false, "largest_spin_moment_within_a_sphere_without_4f_moments_μB": 1.52, "best_other_order_less_best_altermagnet_meV_per_magnetic_atom": -4.8}, "ground_state": {"method": "r²SCAN", "program": "our DFT code", "energy_above_hull_meV_per_atom": 0, "magnetic_order_without_4f_moments": "antiferromagnetic"}, "notes_on_the_results": {"notes": ["In the calculated order, spins are parallel out to 3.73 Å, and opposed in all of the Ru–Ru pairs at 3.78 Å. The real crystal's pattern can be another.", "It isn't an altermagnet, since a translation takes one spin's atoms to the other's, which makes the two spins' bands the same at every k-point. Of the orders that were searched, the best altermagnet lies 4.8 meV per Ru higher. That compares the best order of each sort on the structure and k-points of the search's rougher runs, and so leaves out what each gains by relaxing.", "The remaining notes are on the crystal's structure and ground state.", "The crystal's relaxation began in space group Cmcm with 22 atoms in the primitive cell, and didn't keep that symmetry.", "The pattern of the opposed spins is in doubt, since the order that was lowest in rougher runs seems to lack a change of structure by which the ground state gained.", "Without a U, the gap in r²SCAN of a compound with moments on an open d shell can be several times too narrow.", "The ground state leaves out spin–orbit coupling, which is strong on Ru, and can change or remove the moments, and with them the order and any gap."]}}